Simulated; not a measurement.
{"formula": "Ba2YPtO6", "space_group": "Fm-3m", "property": "magnetic ground state among collinear orders", "method": {"name": "r²SCAN", "program": "dft", "known_error": "On oxides and halides that come out as metals without a U in our tests, it told rightly whether a magnet has a net moment or is an antiferromagnet in 25 of 44, and gave moments to 32 of 38 that have no magnetic order. Its competing phases and elements may have used one too. Put on one zero, their energies agreed within 0.13 meV per atom in nine of ten, but about one magnetic run in fifty ended in another state."}, "notes": ["The moments are spins alone, and a site's is that within a sphere whose radius is about 0.4 of its atom's shortest bond.", "The values with spin–orbit coupling rest on a further run, with no atom moved and the spins started along c. All the others leave it out.", "Without a U, r²SCAN can turn an insulating oxide or halide with moments into a metal.", "The magnetic orders were compared without spin–orbit coupling, which is strong on Pt, and can change which is lowest.", "r²SCAN can give a metal moments that are too large, or that the real one lacks, and can choose the wrong order."], "caution": "Some of these results are doubtful; see the notes after them.", "values": {"magnetic_order": "ferromagnetic", "kind_of_order_is_decided_in_this_method": true, "net_moment_μB_per_formula_unit": 1.0, "magnetisation_T": 0.08, "site_moments_μB": {"Pt": 0.34, "O": 0.09}, "spin_polarisation_at_fermi_level_percent": -97, "whole_band_gap_of_the_insulating_spin_eV": 2.94, "with_spin_orbit": {"sizes_of_spin_moments_μB": {"Pt": 0.14}, "net_spin_moment_μB_per_formula_unit": 0.39}, "without_it_on_the_same_k_points": {"sizes_of_spin_moments_μB": {"Pt": 0.34}, "net_spin_moment_μB_per_formula_unit": 1.0}, "list_of_orders": [{"order": "parallel spins", "energy_meV_per_magnetic_atom": 0}, {"order": "spins opposed in 1/4 of the Pt–Pt pairs at 5.91 Å", "energy_meV_per_magnetic_atom": 14.3}, {"order": "spins opposed in half of the Pt–Pt pairs at 5.91 Å", "energy_meV_per_magnetic_atom": 22}, {"order": "no moments", "energy_meV_per_magnetic_atom": 32}]}, "structure": {"cell": {"a": 8.365}, "sites": [["Ba", "8c", 0.25, 0.25, 0.25], ["Y", "4a", 0, 0, 0], ["Pt", "4b", 0.5, 0.5, 0.5], ["O", "24e", 0.2635, 0, 0]], "relaxed_in": "r²SCAN", "starting_structure": "a calculated one from the Alexandria database"}, "ground_state": {"method": "r²SCAN", "program": "dft", "energy_above_hull_meV_per_atom": 0}, "notes_on_the_results": {"notes": ["By their coarse meshes of k-points, the list's energies can be several meV off.", "The polarisation is averaged over about 0.1 eV, and is negative since it favours the minority spin.", "This is the lowest state found from nine collinear starts. The list's distances and energies, per Pt, are from rougher runs with fewer k-points, on the structure relaxed from parallel spins. With the full k-points, and relaxed only where that promised a gain, the best other state of short period (spins opposed in half of the pairs at 5.91 Å) lies 23 meV per Pt higher. An order that turns over less often, as with two layers up and two down, or unevenly, as with one spin in four, lies closer to parallel spins, at +12.7 meV per Pt with the full k-points, but isn't counted as the best other state.", "The Pt ions lie on a symmetry axis and, by a rough count from the net moment, may have their d level partly filled. Uniform strains that split it led to no clearly lower state, but no run started from a Jahn–Teller distortion that alternates from ion to ion. So r²SCAN could have missed a gap that needs such a distortion, or an order of the orbitals or charges.", "It is a half-metal, with its gap in the majority spin."]}}